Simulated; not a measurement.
{"formula": "EuAg2GeSe4", "space_group": "I222", "property": "Bader charges", "method": {"name": "r²SCAN+rVV10, with Bader's analysis of the density", "program": "our DFT code", "known_error": "In our tests on over 100 crystals, our DFT code's and VASP's mean charges of an element differed by 0.01 e in the median, and by about 0.3 e at most, in perchlorates, where our DFT code's match a calculation with all the electrons."}, "notes": ["A Bader charge is not an oxidation state: in a salt it's usually smaller, and in an alloy it also counts how the atoms share the space.", "Our own script averages the atoms' charges, and gives any maximum of the density on a bond between two like atoms of a non-metal or metalloid to those atoms.", "The remaining notes are on the crystal's structure and ground state.", "r²SCAN can make the volume of a compound of divalent Eu 5% too small.", "r²SCAN puts europium's filled 4f states too high, so the real gap may be much wider than r²SCAN's.", "r²SCAN+rVV10 can choose the wrong magnetic order, or give one to a crystal that really has none."], "structure": {"cell": {"a": 7.131, "b": 7.131, "c": 7.742}, "sites": [["Ag", "4i", 0, 0, 0.3098], ["Eu", "2b", 0.5, 0, 0], ["Ge", "2d", 0, 0.5, 0], ["Se", "8k", 0.1927, 0.3048, 0.8288]], "relaxed_in": "r²SCAN+rVV10", "starting_structure": "a calculated one from the Alexandria database"}, "values": {"mean_charges_e": {"Ag": 0.29, "Eu": 1.52, "Ge": 1.02, "Se": -0.78}, "mean_basin_volumes_Å3": {"Ag": 21.1, "Eu": 21.8, "Ge": 14.8, "Se": 29.5}}, "ground_state": {"method": "r²SCAN+rVV10", "program": "our DFT code", "energy_above_hull_meV_per_atom": 6, "magnetic_order": "antiferromagnetic"}, "run_times": {"this_property": ["Our DFT code, r²SCAN+rVV10 single point with Bader charges (16 atoms, 96 k-points, spin-polarised): 47 s on 16 vCPUs (Intel Xeon)."]}}